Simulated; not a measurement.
{"formula": "Ag2BeSnTe4", "space_group": "I-42m", "property": "Mössbauer parameters", "of": {"nucleus": "119Sn"}, "method": {"name": "r²SCAN+rVV10", "program": "dft", "known_error": "In our tests its isomer shifts missed 27 measured ones by 0.12 mm/s on average, and its splittings were typically a quarter off, and too large for tin(II)."}, "notes": ["The parameters are for atoms at rest. The splitting has the sign of eQVzz, for the excited nucleus's tabulated quadrupole moment Q of −132 mb (Stone, IAEA, INDC(NDS)-0833, 2021).", "The isomer shift is against CaSnO₃ or SnO₂, from the density at the nucleus by a straight line that is fitted to measured shifts. How well it ranks similar crystals hasn't been tested.", "Spin–orbit coupling is left out, which can move the gradients at and beside Sn and Te. In our tests it moved some heavy elements' by next to nothing, and Bi's in Bi₂Se₃ by over half.", "The remaining notes are on the crystal's structure and ground state.", "r²SCAN+rVV10 puts Cu's and Ag's filled d levels too high, so such a compound's gap is typically 0.6 to 1.1 eV too narrow, and can close."], "structure": {"cell": {"a": 6.048, "c": 13.03}, "sites": [["Ag", "4d", 0, 0.5, 0.25], ["Be", "2a", 0, 0, 0], ["Sn", "2b", 0, 0, 0.5], ["Te", "8i", 0.2259, 0.2259, 0.1181]], "relaxed_in": "r²SCAN+rVV10", "starting_structure": "a calculated one, made by putting other elements into a structure from the Materials Project or the Crystallography Open Database and relaxing it with the learned potential PET-OMat"}, "values": {"sites": {"Sn": {"isomer_shift_mm_per_s": 2.0, "quadrupole_splitting_mm_per_s": -0.31, "Vzz_1e21_V_per_m2": 3.79, "asymmetry": 0, "Vzz_axis": "along c"}}}, "ground_state": {"method": "r²SCAN+rVV10", "program": "dft", "energy_above_hull_meV_per_atom": 59, "magnetic_order": "none"}, "notes_on_the_results": {"notes": ["By Löwdin's projections, Sn's valence shell holds 1.43 s and 2.19 p electrons, of which the p orbital along the axis of Vzz holds 0.70 electrons, and the two across it 0.74 each on average. These counts move charge from anions to cations, so they compare only between sites with like neighbours, and to about 0.03 electron. So small an imbalance says little about the gradient. In a few test crystals an s electron was worth about +3.6 mm/s of shift, and a p electron −0.4."]}, "run_times": {"this_property": ["r²SCAN+rVV10 single point with electric field gradients, 2 runs (8 atoms): 10 s (864 k-points) and 17 s (2,025 k-points) on 16 vCPUs (AMD EPYC).", "r²SCAN+rVV10 single point (8 atoms, 392 k-points): 35 s on 4 vCPUs (Intel Xeon).", "Together these used 9.5 vCPU-minutes."]}}